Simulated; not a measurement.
{"property": "formation energy and charge levels of a defect in a 2D semiconductor or insulator", "host": "monolayer WTe₂ (2H)", "formula": "WTe2", "defect": "an adatom of Te", "symbol": "Te_ad", "series": ["Adatoms on monolayer WTe₂, with what is put in changing", "Monolayers with Te as an adatom, with the host changing"], "method": "Plane-wave PAW DFT in our DFT code, on a free-standing monolayer that repeats only in its plane, with no symmetry and no vibrations. r²SCAN+rVV10 made 73 rough relaxations in a cell of 36 sites at one k-point, from different sites, remade bonds, random moves and net spins, and from the lowest neutral shapes among 120 relaxations in the learned potential PET-MAD and in another. r²SCAN+rVV10 relaxed the lowest few at each charge in the main cell of 108 sites at Γ, and HSE06, which has no dispersion here, relaxed the lowest few of those, and each charge's shape at the next. r²SCAN+rVV10 also tried HSE06's lowest. rev-vdW-DF2 relaxed only r²SCAN+rVV10's lowest, or failing that HSE06's. Each of these three functionals has its own lattice, which is held. Forces were brought under 0.025 eV/Å. The charges from −2 to +2 were tried. The screened hybrid is a single point on HSE06's structure. It is r²SCAN with a share of exact exchange that follows the sheet's calculated screening, from 5% at short range to 100% at long range. Spin–orbit coupling is only in the values that name it, which are single points with any moment along the normal. Each listed charge's lowest state in the main cell was tested by our DFT code's search for lower electronic states. A charged cell is corrected to a lone defect by our own form of the dielectric-slab correction (after Komsa and others, Phys. Rev. X 4, 031044), with r²SCAN+rVV10's static polarisabilities and the far atoms' potentials.", "lab_check_and_known_error": "This kind missed its lab check for levels, sites and ionisation energies, and passed it for the type of doping. The levels were measured by tunnelling in Mo and W dichalcogenides on substrates, while these sheets are free, and are themselves uncertain by 0.1 to 0.35 eV. With spin–orbit shifts added, HSE06's one-electron levels missed 21 measured depths by 0.30 eV on average (14% of the gap, against a mark of 10%), mostly by being shallower, and ordered 87% of clearly different pairs rightly. Its charge transition levels missed 12 by 0.29 eV (15%), the screened hybrid's by 0.27 (14%), and both ordered only 55% rightly. HSE06 had the measured type of doping in 24 of 26 cases, and the site, shape or spin in 10 of 14, some of them measured on thicker crystals, and two hosts' ionisation energies missed by 3% on average. Before doubtful measurements were set aside those were 25 of 29, 10 of 15 and, for three hosts, 6%. No formation energy was checked against a measurement. In r²SCAN+rVV10, and mostly in Mo and W dichalcogenides, a cell about twice as large moved formation energies and levels by 0.02 eV on average (under 1% of the mean energy or gap), though a shallow carrier's can move by 0.2. In that functional VASP repeated 49 formation energies to 0.02 eV on average (0.7% of their mean size), and 99 levels to under 0.01 eV (0.3% of the gap). In 59 cases from across this kind, a search with three times the starts found an HSE06 state that was over 0.1 eV lower (4% of a typical gap) at 10 of 195 charges, by up to 0.85 eV, though at none in a Mo or W dichalcogenide.", "definitions": "A defect counts as named while its guests stay near their sites and no other atom leaves its own by most of a bond. Other defects of the same atoms, such as swaps, weren't searched in full. Charge transition levels are thermodynamic, between the lowest shapes and spins found at each charge, and include the weakly screened energy of charging a sheet in vacuum. Of the band gaps, only the screened hybrid's and G₀W₀'s have that energy too, so a level just beyond another method's edge (a negative depth) can be inside a free sheet's gap. The screened hybrid's depths can be a few tenths of an eV too large, as its gap is mostly wider than G₀W₀'s and lacks spin–orbit coupling. A substrate or a dielectric would narrow the gap, and make donors and acceptors shallower. A carrier spreads over the cell if its mean weight on the outer half of the atoms is over 60% of that on all. A charge that is only such a carrier isn't counted, and a method that doesn't hold a charge has no value for its levels. A defect that is positive at mid-gap acts as a donor, and one that is negative as an acceptor, while a neutral one may still be a deep trap. There two charges are given where a level lies within 0.1 eV, and a neutral defect's spread carrier counts as given up. The screening length is 2π times the in-plane polarisability. One-electron levels are Kohn–Sham eigenvalues above that method's valence band, aligned by the far atoms with no charge correction. They're among the ten bands on either side of the last filled one, less those that spread over the cell. Without spin or spin–orbit coupling each holds two electrons. HSE06's solid reservoirs have r²SCAN+rVV10's cells, which are scaled to its own minimum unless they hold layers, chains or molecules. In a limit that is rich in one of the host's elements, the monolayer sets the other's, and no further compound is considered. A method in which the monolayer is unstable against its elements has no such limits. Heights count from the bent sheet, and nearest atoms are in Å from the defect's middle, with z along the normal. Moments are Hirshfeld's. A small v is a vacancy.", "notes": ["This semiconducting 2H form of WTe₂ is metastable. In r²SCAN+rVV10 the 1T′ monolayer is 0.12 eV lower for each formula unit.", "Te_ad(-1) is counted, in r²SCAN+rVV10 and the runs that start from it, with another shape. There: One Te lies 2.70 Å beyond the sheet's outer plane of atoms, leaning from its nearest atom, with 1 Te at 2.92 Å.", "At the charge +2, r²SCAN+rVV10 didn't hold a further hole at the defect.", "At the charge +1, r²SCAN+rVV10 didn't hold a further hole at the defect.", "In HSE06 the level to the charge -2 lies well inside the conduction band, and isn't listed.", "In the screened hybrid the charge -1 is stable over less than 0.15 eV, which is within the method's error."], "host_values": {"lattice_constants_Å": {"HSE06": [3.52], "r²SCAN+rVV10": [3.538], "rev-vdW-DF2": [3.541]}, "bonds_in_HSE06_Å": {"W–Te": [2.71]}, "band_gap_eV": {"HSE06": 1.53, "screened hybrid": 1.9, "r²SCAN+rVV10": 1.18, "rev-vdW-DF2": 1.1, "r²SCAN+rVV10 with spin–orbit coupling": 0.86, "G₀W₀ from r²SCAN, on HSE06's structure": 1.71}, "valence_band_from_the_vacuum_eV": {"HSE06": -5.0, "screened hybrid": -5.2, "r²SCAN+rVV10": -4.88, "rev-vdW-DF2": -4.9, "r²SCAN+rVV10 with spin–orbit coupling": -4.59}, "static_screening_length_in_r²SCAN+rVV10_Å": 61.4, "carriers_trapped_by_the_perfect_sheet": {"about": "In the same cells and methods, the sheet with no defect was searched for a pair of holes or of electrons that traps itself, from joined atoms and broken bonds, and in HSE06 for a single carrier, from a few distortions. A positive depth means that they are lower trapped than in the band, and a negative one that the state is metastable. No barrier to trapping was calculated, and none of this was checked against a measurement.", "states": [{"carriers": "an electron", "structure_in_HSE06": "No bond is made or broken. The largest moment is 0.49 μB, on W.", "transition": "(0/-1)", "below_the_conduction_band_eV": {"HSE06": -0.28, "screened hybrid": -0.08}}]}, "formation_energy_eV_per_formula_unit": {"HSE06": -0.39, "r²SCAN+rVV10": 0.01, "rev-vdW-DF2": 0.06}}, "formation_energy_when_neutral_eV": {"from solid Te (P3_121)": {"HSE06": 1.14, "r²SCAN+rVV10": 1.18, "rev-vdW-DF2": 1.19}, "W-rich": {"HSE06": 1.34}, "Te-rich": {"HSE06": 1.14}}, "energy_released_as_the_free_neutral_atom_joins_the_sheet_eV": {"HSE06": 1.04, "r²SCAN+rVV10": 1.32, "rev-vdW-DF2": 1.45}, "charge_with_the_Fermi_level_at_mid_gap": {"HSE06": "0", "screened hybrid": "0", "r²SCAN+rVV10": "0", "rev-vdW-DF2": "0"}, "charges_stable_within_the_gap": {"HSE06": [0], "screened hybrid": [0, -1]}, "charge_transition_levels": [{"transition": "(0/-1)", "caution": "Some of these results are doubtful; see the notes after them.", "from_the_vacuum_eV": {"HSE06": -3.37, "screened hybrid": -3.39, "r²SCAN+rVV10": -3.23, "rev-vdW-DF2": -3.38, "r²SCAN+rVV10 with spin–orbit coupling": -3.21}, "above_the_valence_band_eV": {"HSE06": 1.62, "screened hybrid": 1.81, "r²SCAN+rVV10": 1.65, "rev-vdW-DF2": 1.52, "r²SCAN+rVV10 with spin–orbit coupling": 1.38}, "below_the_conduction_band_eV": {"HSE06": -0.1, "screened hybrid": 0.09, "r²SCAN+rVV10": -0.47, "rev-vdW-DF2": -0.42, "r²SCAN+rVV10 with spin–orbit coupling": -0.53}, "notes_on_the_results": {"caution": ["In HSE06 and the screened hybrid the perfect sheet's own level for trapped electrons is deeper than this one or within 0.2 eV of it, so in this step the defect holds them little better, if at all. At the charge -1, r²SCAN+rVV10 has another shape or spin than HSE06, and rev-vdW-DF2 starts from that. At the charge -1 the carrier is lower when spread over the cell in r²SCAN+rVV10, where a higher state that holds it is counted."]}}], "agreement_of_the_methods": "HSE06, r²SCAN+rVV10 and rev-vdW-DF2 agree on the sign of the formation energy from the elements, and span 0.05 eV, or 4% of the largest. HSE06, screened hybrid, r²SCAN+rVV10 and rev-vdW-DF2 agree on its charge at mid-gap. From the vacuum, the 4 functionals' (0/-1) levels span 0.16 eV, or 10% of HSE06's gap.", "states": [{"charge": 0, "method": "HSE06", "net_spin_μB": 0, "structure": "One Te lies 2.41 Å beyond the sheet's outer plane of atoms, in line with a site of Te along the normal, with 1 Te at 2.63 Å.", "Bader_charges_e": ["Te -0.32"], "one_electron_levels_in_the_gap_eV": {"HSE06": [], "r²SCAN+rVV10 with spin–orbit coupling": []}, "nearest_atoms": ["Te 0.00 0.00 4.20", "Te 0.00 0.00 1.56", "Te -1.77 3.05 1.84", "Te 1.77 3.05 1.84", "Te -3.53 0.00 1.84", "Te 3.53 0.00 1.84", "Te 1.76 -3.06 1.84", "Te -1.76 -3.06 1.84"]}, {"charge": -1, "method": "HSE06", "net_spin_μB": 1, "structure": "One Te lies 2.38 Å beyond the sheet's outer plane of atoms, in line with a site of Te along the normal, with 1 Te at 2.65 Å. Of the host's atoms, these have drawn together: Te–Te from 3.59 to 3.15 Å.", "largest_moments_μB": ["W 0.47", "W 0.45", "W -0.15", "W 0.08", "W 0.08", "W -0.06", "W -0.06"], "Bader_charges_e": ["Te -0.40"], "one_electron_levels_in_the_gap_eV": {"HSE06": ["0.91: up, filled, 71% on W, 29% on Te", "0.15: down, filled, 67% on W, 33% on Te"], "r²SCAN+rVV10 with spin–orbit coupling": ["0.22: filled", "0.37: filled", "0.56: filled"]}, "charge_correction_eV": 0.74, "nearest_atoms": ["Te 0.00 0.00 4.18", "Te 0.00 0.10 1.52", "Te 1.76 -2.99 1.84", "Te -1.76 -2.99 1.84", "Te 3.57 0.03 1.89", "Te -3.58 0.03 1.89", "Te -1.76 3.12 1.81", "Te 1.76 3.12 1.82"], "next_states_found": [{"higher_by_eV": {"HSE06": 0.26}, "net_spin_μB": 1, "structure": "One Te lies 2.68 Å beyond the sheet's outer plane of atoms, leaning from its nearest atom, with 1 Te at 2.94 Å."}]}], "run_times": ["r²SCAN+rVV10 single point in our DFT code (36 atoms): 15 s on 4 vCPUs (AMD EPYC).", "r²SCAN+rVV10 rough relaxations of the search, up to eight in turn, in our DFT code, 12 runs (37 atoms): 162 to 3,735 s each on 4 vCPUs (AMD EPYC, Intel Xeon).", "relaxations with a learned potential, and not DFT (37 atoms): 11 s on one shared H100.", "relaxations with the learned potential PET-MAD, and not DFT (37 atoms): 134 s on 16 vCPUs (AMD EPYC).", "r²SCAN+rVV10 single point in our DFT code, 5 runs (108 to 109 atoms): 44 to 78 s each on 16 vCPUs (AMD EPYC, Intel Xeon).", "r²SCAN+rVV10 relaxation in our DFT code, 9 runs (109 atoms): 91 to 530 s each on 16 vCPUs (AMD EPYC, Intel Xeon).", "HSE06 single point in our DFT code (108 atoms): 13 s on one H100.", "HSE06 relaxation in our DFT code, 9 runs (109 atoms): 219 to 1,208 s each on 16 vCPUs (AMD EPYC, Intel Xeon).", "HSE06 search for a lower electronic state in our DFT code, 2 runs (109 atoms): 46 to 50 s each on one H200.", "r²SCAN+rVV10 search for a lower electronic state in our DFT code, 3 runs (109 atoms): 212 to 1,161 s each on 16 vCPUs (AMD EPYC, Intel Xeon).", "screened hybrid single point in our DFT code (108 atoms): 33 s on one H200.", "screened hybrid single point with a search for a lower electronic state in our DFT code, 2 runs (109 atoms): 54 to 141 s each on one H200.", "rev-vdW-DF2 single point in our DFT code (108 atoms): 26 s on 16 vCPUs (AMD EPYC).", "rev-vdW-DF2 relaxation with a search for a lower electronic state in our DFT code, 3 runs (109 atoms): 77 to 257 s each on 16 vCPUs (AMD EPYC, Intel Xeon).", "r²SCAN+rVV10 spin–orbit single point in our DFT code (108 atoms): 17 s on one H200.", "r²SCAN+rVV10 spin–orbit single point with a search for a lower electronic state in our DFT code (109 atoms): 23 s on one H100.", "r²SCAN+rVV10 spin–orbit single point with a search for a lower electronic state in our DFT code (109 atoms): 36 s on one H200.", "HSE06 search for a lower electronic state in our DFT code (109 atoms): 2,332 s on 32 vCPUs (Intel Xeon).", "screened hybrid single point with a search for a lower electronic state in our DFT code (109 atoms): 2,548 s on 32 vCPUs (Intel Xeon).", "r²SCAN+rVV10 spin–orbit single point with a search for a lower electronic state in our DFT code (109 atoms): 717 s on 32 vCPUs (AMD EPYC 9755)."]}